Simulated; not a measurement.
{"formula": "Y4PtTe3", "space_group": "Cmmm", "property": "relaxed structure and formation energy", "method": {"name": "r²SCAN+rVV10", "program": "dft"}, "notes": ["A learned potential took the relaxation's first steps, and DFT finished it. No distortion of lower symmetry was looked for, except any that an order of spins or orbitals brings, so the crystal may be unstable against one.", "The values with spin–orbit coupling rest on a further run, with no atom moved. All the others leave it out.", "The hull is built from a list of measured and predicted phases of these elements, in the same method. Most of those were relaxed by a learned potential and then loosely by DFT, which in a few left the potential's cell as it was.", "In our tests the cohesive energies of 22 transition metals missed by 0.4 eV per atom on average, and a compound carries its elements' errors in proportion.", "The states at the Fermi level are averaged over about 0.1 eV.", "A label such as Y1 counts that element's sites, in the structure's order.", "The formation energy is relative to hcp Y (ferromagnetic in r²SCAN+rVV10, unlike the real metal; the moments lower that metal by about 40 meV per Y atom), fcc Pt and trigonal Te.", "Our list of phases has no other structure of this formula, so none was compared."], "values": {"formation_energy_eV_per_atom": -1.511, "energy_above_hull_meV_per_atom": 46, "cohesive_energy_eV_per_atom": 5.39, "band_gap_eV": 0.0, "states_at_fermi_level_per_eV_per_atom": 0.53, "unenhanced_sommerfeld_coefficient_mJ_per_K2_per_mol_of_atoms": 1.26, "density_g_per_cm3": 6.85, "volume_Å3_per_atom": 28.28, "magnetic_order": "none", "formation_energy_with_spin_orbit_eV_per_atom": -1.506, "band_gap_with_spin_orbit_eV": 0.0, "states_at_fermi_level_with_spin_orbit_per_eV_per_atom": 0.51, "dimensions_of_bonding": 3, "is_polar": false, "nearest_neighbours_Å": {"Y–Pt": 2.81, "Y–Te": 3.05}, "neighbours": {"Y1": "2 Pt at 2.81 Å and 4 Te (2 at 3.08 and 2 at 3.28 Å)", "Y2": "1 Pt at 2.87 Å and 5 Te (4 at 3.05 and 1 at 3.26 Å)", "Pt": "6 Y (4 at 2.81 and 2 at 2.87 Å) [octahedron, angles 84 to 96°]", "Te1": "6 Y (2 at 3.26 and 4 at 3.28 Å)", "Te2": "6 Y (4 at 3.05 and 2 at 3.08 Å)"}, "shortest_distances_of_other_pairs_Å": {"Y–Y": 3.77}, "lowest_mixture_of_other_formulas": [{"formula": "Y6PtTe5", "space_group": "C2/m", "share_of_atoms": 0.9, "formation_energy_eV_per_atom": -1.583, "structure_is_from": "Alexandria"}, {"formula": "YPt", "space_group": "Pnma", "share_of_atoms": 0.1, "formation_energy_eV_per_atom": -1.322, "structure_is_from": "the Materials Project"}], "energy_above_that_mixture_meV_per_atom": 46}, "structure": {"cell": {"a": 8.827, "b": 12.256, "c": 4.183}, "sites": [["Y", "4g", 0.2867, 0, 0], ["Y", "4j", 0, 0.2657, 0.5], ["Pt", "2c", 0.5, 0, 0.5], ["Te", "2d", 0, 0, 0.5], ["Te", "4e", 0.25, 0.25, 0]], "relaxed_in": "r²SCAN+rVV10", "before_relaxation": {"source": "a calculated one from the Alexandria database", "space_group": "Cmmm", "cell": {"a": 8.882, "b": 12.319, "c": 4.213}, "sites": [["Y", "4g", 0.286, 0, 0], ["Y", "4j", 0, 0.265, 0.5], ["Pt", "2c", 0.5, 0, 0.5], ["Te", "2d", 0, 0, 0.5], ["Te", "4e", 0.25, 0.25, 0]]}}, "notes_on_the_results": {"notes": ["Through its 4 Te, Y1 shares edges with 5 Y, and corners with 10 Y (Y–Te–Y 79 to 180°). Through its 5 Te, Y2 shares edges with 8 Y, and corners with 9 Y (Y–Te–Y 82 to 180°). That count leaves out Pt.", "No lower state came from starting with parallel or opposed spins. The first, coarse run had moments, which died in the relaxation."], "on_the_method": {"known_error": "On compounds with a large volume per atom in our tests, it missed measured formation enthalpies by 0.06 eV per atom and volumes by 1.7% on average. Its competing phases and elements may have used any of our builds. Put on one zero, their energies agreed within 0.13 meV per atom in nine of ten, but about one magnetic run in fifty ended in another state."}}, "run_times": {"relaxation_and_ground_state": ["The learned potential PET-MAD, first guess at the structure, which DFT may not use (8 atoms): 15 s on 4 vCPUs (AMD EPYC).", "r²SCAN+rVV10 single point, 7 runs (8 atoms): from 9 s (144 k-points, light settings) to 21 s (384 k-points) on 4 vCPUs (AMD EPYC), summing to 1.8 min.", "r²SCAN+rVV10 single point, 4 runs (spin-polarised, light settings): from 12 s (8 atoms, 144 k-points) to 16 s (16 atoms, 72 k-points) on 16 vCPUs (AMD EPYC), summing to 58 s.", "r²SCAN+rVV10 relaxation, 3 runs (8 atoms): from 15 s (384 k-points, 4 steps) to 19 s (168 k-points, spin-polarised, 5 steps) on 16 vCPUs (AMD EPYC), summing to 53 s.", "r²SCAN+rVV10 single point with band energies (8 atoms, 224 k-points, bands at 183 k-points): 8 s on 16 vCPUs (AMD EPYC).", "r²SCAN+rVV10 single point with density of states (8 atoms, 105 k-points, 840-point k-mesh for the density of states): 10 s on 16 vCPUs (AMD EPYC).", "r²SCAN+rVV10+SOC single point with density of states (8 atoms, 105 k-points, 840-point k-mesh for the density of states): 29 s on 16 vCPUs (AMD EPYC).", "Together these used 50 vCPU-minutes."]}}